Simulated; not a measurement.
{"formula": "V2MoIn", "space_group": "P4/mmm", "property": "plasma frequency and Fermi velocity", "method": {"name": "r²SCAN", "program": "The DFT code and BoltzTraP2 26.3.1", "known_error": "In our tests on 28 metals, its plasma frequencies missed the measured ones by 13% in the median and were mostly too high, most of all in the magnets Fe and FeSn, at 1.7 and 2.6 times the measured."}, "notes": ["BoltzTraP2 interpolated the bands from 1012 irreducible k-points. The sums over the Fermi surface are at 300 K, without spin–orbit coupling. The plasma frequency is Drude's, unscreened. All electrons are taken to have one mean free path λ, which isn't calculated. Correlations that make electrons heavier are left out.", "These are the figures of the magnetic order that is given, and can change much with that order.", "The remaining notes are on the crystal's structure and ground state.", "r²SCAN can give a metal moments that are too large, or that the real one lacks, and can choose the wrong order."], "values": {"plasma_frequency_eV": 1.88, "rms_fermi_velocity_1e5_m_per_s": 2.55, "resistivity_times_mean_free_path_1e-16_ohm_m2": 41.1, "lowest_plasma_frequency_eV": 1.32, "highest_plasma_frequency_eV": 2.1, "resistivity_times_mean_free_path_along_best_axis_1e-16_ohm_m2": 33.5, "resistivity_times_mean_free_path_along_worst_axis_1e-16_ohm_m2": 75.8}, "structure": {"cell": {"a": 3.226, "c": 6.145}, "sites": [["V", "2g", 0, 0, 0.2144], ["Mo", "1c", 0.5, 0.5, 0], ["In", "1d", 0.5, 0.5, 0.5]], "relaxed_in": "r²SCAN", "starting_structure": "a calculated one from the Alexandria database"}, "ground_state": {"method": "r²SCAN", "program": "dft", "energy_above_hull_meV_per_atom": 67, "magnetic_order": "antiferromagnetic"}, "notes_on_the_results": {"notes": ["The plasma frequency is 2.10 eV in the ab plane and 1.32 along c, with a root mean square of 1.88. On their own k-mesh, these sums have 0.33 states per eV and atom at the Fermi level.", "The resistivity times λ is 33.5 × 10⁻¹⁶ Ω m² in the ab plane and 75.8 along c, with a harmonic mean of 41.1."]}, "run_times": {"this_property": ["r²SCAN single point with band energies, 8 runs (8 atoms, 1,734 k-points, spin-polarised): from 11 s (bands at 168 k-points) to 35 s (bands at 320 k-points) on 16 vCPUs, summing to 2.6 min.", "BoltzTraP2, band interpolation and Boltzmann transport, 4 runs (8 atoms): from 6 s (16 bands, 72 irreducible k-points) to 13 s (18 bands, 1,012 irreducible k-points) on 4 vCPUs (AMD EPYC), summing to 34 s.", "Together these used 45 vCPU-minutes."]}}